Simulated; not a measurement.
{"what": "The least recoil energy that knocks Hf off a surface, as in sputtering and in the ion step of plasma atomic layer etching", "surface": "bare monoclinic HfO₂(-111), then modified (added HCl: 1 in the cell, or 0.8 per nm²)", "kick": "It's given to the Hf atom, along the outward normal.", "series": "Other records change the material, its ending, the modifier, its coverage, the kicked atoms or the angle.", "method": "Born–Oppenheimer molecular dynamics in plane-wave PAW DFT, with r²SCAN in VASP, a cutoff of 400 eV and no dipole correction. It has Γ alone, Gaussian smearing of 0.08 eV, whose free energy it follows, and the PAW files Cl, H, Hf_pv and O.", "search": "The kicked atoms are given one common velocity, and the rest start still, at 0 K. Velocity Verlet moves them on VASP's forces, with no thermostat and a time step that keeps each move under about 0.1 Å. As bonds stretch, the electrons are solved again from spin-polarised starts, and a lower state is taken. A trial near the threshold then goes back to about where that state became the lower. The energy that it still gains is added to the outward motion of the kicked atoms and their ligands. A trial ends once the leading atom has turned back, or has come clear, with whatever it carries, by 2.5 Å more than the covalent radii's sum and at least 4 Å, or by 0.8 Å less once it's over the whole slab and pulled by under 0.2 eV/Å. One that does neither in 1.6 ps or 700 steps, or that nears the slab's next image, counts as not leaving. One that is clear counts as leaving if it has energy to spare. That is its kinetic energy along the normal, less the binding that remains and the numerical drift of the total energy, of which a hot molecule, or one with atoms that weren't kicked, is charged only its rise's share. The binding comes from the slab and the fragment calculated apart, each neutral and as it stands. Kicks are tried until one that takes it off and one that doesn't lie within 6%. That assumes that a stronger kick never does less, which can fail where the atom runs into others or can take them with it. Where that seemed likely, a weaker kick was tried too.", "limits": "This is one site and one direction, and counts only the first flight. What leaves is taken to be neutral, and the electrons stay in their lowest state that was found. Their total spin is free to change, which a real flight may be too quick for, and would then cost more. There are no vibrations, which would spread the threshold, and no spin–orbit coupling, which would lower it for a heavy open-shell atom. It isn't the ion energy at which sputtering begins, since an ion passes on only part of its energy, and that has to be turned outwards.", "check_against_measurements": "Three thresholds in r²SCAN were checked against electron-beam damage. A threshold's largest part is the energy to free an atom, which was checked by 24 elements' cohesive energies, without zero-point or spin–orbit terms. In r²SCAN those are a mean of 0.36 eV (6%) off, and the differences between elements 0.51 eV (25%), of which 94% have the right sign. The three thresholds meet the marks that were set beforehand, and those differences miss theirs, of 20%. Neither check has a surface of this sort, so it's unchecked.", "slab": "Hf₃₆ClHO₇₂, over 131 Å². The slab was cut from the bulk crystal, with 3 trilayers, of which the lowest is held. Its back is bare and relaxed. The modified layer is the lowest, in r²SCAN+rVV10 in our DFT code, of those that learned potentials proposed after 5,032 trial structures. A plasma leaves a layer that is less ordered, and often thicker. Its lattice is r²SCAN+rVV10's, from our DFT code. Its free atoms were relaxed in r²SCAN in VASP, to a largest force of 0.03 eV/Å.", "threshold_in_r²SCAN": {"eV": 17.2, "between_eV": [16.78, 17.7], "found": "as the middle of those two kicks, to within 2.7%", "the_Hf_leaves_just_above_it_as": "HfClO"}, "the_kicked_atoms": {"about": "In r²SCAN, before the kick. Bonds are judged by distance, up to 1.25 times the covalent radii's sum, but none is counted between a compound's cations, and only one for an H on a non-metal. Bader's charges scatter by about 0.1 e between like atoms.", "kicked_mass_Da": 178.5, "depth_of_the_Hf_under_the_highest_atom_Å": 1.82, "bonds_to_the_rest_Å": {"Hf–O": [1.96, 2.0, 2.15, 2.2, 2.26, 2.27], "Hf–Cl": [3.31]}, "in_the_way": "Going straight, a kicked Hf would pass 1.76 Å from O 105. They're 1.96 Å apart at rest, and their covalent radii sum to 2.41. That atom is carried off too.", "Bader_charges_e": {"the_kicked_Hf": 2.62, "mean_of_the_atoms_that_hold_it": {"Cl": -0.73, "O": -1.28}}, "the_slab's_gap_on_these_k_points_eV": 4.57}, "frozen_removal_energy": {"about": "The energy to take the kicked atoms far away with every atom frozen, theirs and the slab's, as single points on the r²SCAN structure. The slab and the free atoms are each neutral, and each the lowest that a few starting spins led to. The other methods start from r²SCAN's electronic states, and only rVV10 has long-range dispersion. Nothing relaxes, so it's more than a desorption energy.", "eV": {"r²SCAN": 24.77, "r²SCAN+rVV10": 25.09, "PBEsol": 24.72, "RPBE": 22.39, "HSE06": 24.83}, "the_methods": "agree that it costs energy", "spread_eV": 2.7, "spread_%_of_r²SCAN's": 10.9, "moments_in_r²SCAN_μB": {"free Hf": 2, "the slab that is left": 4.0}}, "trials_in_r²SCAN": [{"kick_eV": 16.78, "outcome": "the Hf turned back", "after_fs": 454, "steps_calculated": 343, "highest_rise_Å": 4.38, "gained_by_changes_of_spin_state_eV": 0.04, "drift_of_the_total_energy_%_of_the_kick": 2.8}, {"kick_eV": 17.7, "outcome": "HfClO leaves", "after_fs": 310, "steps_calculated": 207, "highest_rise_Å": 4.98, "kinetic_energy_along_the_normal_eV": 0.48, "drift_of_the_total_energy_%_of_the_kick": 2.4}, {"kick_eV": 20.98, "outcome": "HfClO leaves", "after_fs": 193, "steps_calculated": 129, "highest_rise_Å": 4.94, "kinetic_energy_along_the_normal_eV": 3.96, "binding_that_remains_eV": 0.4, "spare_eV": 3.45, "gained_by_changes_of_spin_state_eV": 0.02, "drift_of_the_total_energy_%_of_the_kick": 1.3}, {"kick_eV": 34.97, "outcome": "HfClO leaves", "after_fs": 117, "steps_calculated": 86, "highest_rise_Å": 5.34, "kinetic_energy_along_the_normal_eV": 16.11, "binding_that_remains_eV": 0.3, "spare_eV": 15.73, "gained_by_changes_of_spin_state_eV": 0.02, "drift_of_the_total_energy_%_of_the_kick": 0.4}], "the_slowest_flight_that_left": {"about": "In r²SCAN, after the kick of 17.7 eV. The rise, the kinetic energy and the pull are along the normal, for the centre of mass of the kicked atoms with any ligands that hung on them, less any that have broken away. Their moment is that within the PAW spheres, which hold only part of it.", "columns": ["fs", "rise_Å", "kinetic_energy_eV", "the_cell's_potential_energy_eV", "pull_back_eV_per_Å", "moment_μB"], "rows": [[11.8, 0.51, 16.02, 1.51, 5.28, 0.0], [25.3, 1.04, 12.89, 3.86, 6.23, 0.0], [38.8, 1.51, 9.92, 6.06, 6.22, 0.0], [55.3, 2.01, 6.98, 9.07, 5.59, 0.0], [76.3, 2.52, 3.93, 11.32, 5.82, 0.0], [104.8, 3.01, 1.94, 12.04, 3.33, 0.0], [149.8, 3.51, 0.79, 12.03, -0.05, 0.0], [205.3, 4.01, 0.94, 13.42, -3.25, 0.0], [251.8, 4.5, 0.68, 13.8, 1.1, 0.0]], "hardest_pull_eV_per_Å": 6.32, "at_a_rise_of_Å": 2.35, "as_HfClO_comes_clear": {"angle_from_the_normal_deg": 30, "kinetic_energy_of_its_sideways_motion_eV": 0.16, "kinetic_energy_of_its_rotation_and_vibration_eV": 1.13, "kinetic_energy_of_the_slab_eV": 1.88, "largest_move_of_an_atom_of_the_slab_Å": 0.76}}, "least_energy_of_a_particle_that_could_give_the_kick": {"about": "By the kinematics of one elastic head-on collision, from the r²SCAN threshold. They hold only for one direct hit from behind the atom, as by an electron that has crossed a thin foil, and aren't thresholds for a plasma's ions.", "an_ion_eV": {"He": 201.0, "Ne": 47.2, "Ar": 28.8, "Kr": 19.8, "Xe": 17.6}, "an_electron_keV": 791.0}, "tests_of_the_method": {"The frozen removal energy in r²SCAN on a shifted 2×2 mesh": {"eV": 24.81, "difference_eV": 0.04, "difference_%": 0.2}}, "structure": {"about": "In Å, with atoms counted from 0.", "cell": [[11.87, 0.0, 0.0], [-4.945, 11.033, 0.0], [0.0, 0.0, 23.7]], "symbols": ["O", "O", "O", "O", "O", "O", "O", "O", "O", "Hf", "Hf", "Hf", "O", "O", "O", "Hf", "Hf", "Hf", "Hf", "Hf", "Hf", "O", "O", "O", "Hf", "Hf", "Hf", "O", "O", "O", "O", "O", "O", "O", "O", "O", "O", "O", "O", "O", "O", "O", "O", "O", "O", "Hf", "Hf", "Hf", "O", "O", "O", "Hf", "Hf", "Hf", "Hf", "Hf", "Hf", "O", "O", "O", "Hf", "Hf", "Hf", "O", "O", "O", "O", "O", "O", "O", "O", "O", "O", "O", "O", "O", "O", "O", "O", "O", "O", "Hf", "Hf", "Hf", "O", "O", "O", "Hf", "Hf", "Hf", "Hf", "Hf", "Hf", "O", "O", "O", "Hf", "Hf", "Hf", "O", "O", "O", "O", "O", "O", "O", "O", "O", "Cl", "H"], "positions": [[-3.286, 10.529, 2.0], [2.319, 6.852, 2.0], [7.924, 3.174, 2.0], [4.985, 4.093, 2.448], [10.59, 0.416, 2.448], [-0.62, 7.771, 2.448], [4.385, 0.5, 2.553], [5.045, 7.855, 2.553], [-1.22, 4.177, 2.553], [-1.768, 9.662, 2.904], [3.837, 5.984, 2.904], [9.442, 2.306, 2.904], [2.559, 4.306, 2.949], [8.164, 0.628, 2.949], [-3.046, 7.983, 2.949], [3.79, 2.556, 3.16], [4.451, 9.911, 3.16], [-1.815, 6.234, 3.16], [0.645, 3.773, 3.445], [6.25, 0.095, 3.445], [6.91, 7.45, 3.445], [1.771, 1.988, 3.136], [2.431, 9.343, 3.136], [8.036, 5.665, 3.136], [0.579, 0.316, 3.425], [1.239, 7.671, 3.425], [6.844, 3.994, 3.425], [5.826, 2.098, 3.943], [6.486, 9.454, 3.943], [0.221, 5.776, 3.943], [0.09, 9.564, 4.154], [5.695, 5.886, 4.154], [-0.571, 2.208, 4.154], [-2.697, 10.416, 4.492], [2.908, 6.738, 4.492], [8.513, 3.06, 4.492], [3.742, 2.906, 5.115], [4.394, 10.255, 5.128], [-1.867, 6.568, 5.123], [1.028, 3.863, 5.489], [6.641, 0.176, 5.49], [7.298, 7.528, 5.491], [0.226, 0.27, 5.728], [0.89, 7.625, 5.72], [6.494, 3.948, 5.728], [5.502, 2.021, 6.03], [6.14, 9.39, 6.018], [-0.122, 5.699, 6.023], [4.22, 0.428, 6.17], [4.877, 7.785, 6.185], [-1.391, 4.107, 6.201], [0.375, 9.602, 6.261], [5.971, 5.921, 6.271], [-0.288, 2.251, 6.279], [-2.664, 10.906, 6.489], [2.934, 7.228, 6.479], [8.535, 3.5, 6.487], [-1.565, 9.032, 6.563], [4.048, 5.353, 6.589], [9.652, 1.671, 6.564], [2.768, 3.754, 6.715], [8.36, 0.099, 6.76], [-2.827, 7.454, 6.716], [1.762, 1.848, 7.026], [2.424, 9.2, 7.038], [8.044, 5.501, 7.041], [1.622, 5.613, 7.26], [7.232, 1.924, 7.263], [-3.985, 9.281, 7.254], [4.461, 2.837, 7.592], [5.17, 10.239, 7.624], [-1.078, 6.582, 7.615], [0.401, 10.099, 8.261], [6.06, 6.466, 8.279], [-0.233, 2.757, 8.282], [-2.37, 10.92, 8.59], [3.26, 7.247, 8.586], [8.841, 3.58, 8.62], [2.453, 3.708, 8.816], [8.015, 0.034, 8.846], [-3.174, 7.356, 8.796], [1.415, 1.79, 9.33], [2.061, 9.191, 9.334], [7.779, 5.39, 9.194], [0.257, 0.091, 9.607], [0.912, 7.492, 9.582], [6.409, 3.878, 9.289], [2.007, 5.69, 9.305], [7.642, 2.048, 9.451], [-3.585, 9.351, 9.301], [4.477, 3.231, 9.536], [5.163, 10.576, 9.578], [-1.107, 6.927, 9.575], [5.691, 1.522, 9.788], [6.391, 8.778, 9.852], [0.124, 5.174, 9.845], [-0.53, 10.869, 9.835], [5.007, 7.188, 9.774], [-1.176, 3.457, 9.898], [-1.722, 8.961, 10.183], [3.898, 5.342, 10.211], [9.668, 1.516, 10.017], [3.272, 1.687, 10.275], [3.94, 9.023, 10.268], [-2.296, 5.407, 10.23], [0.367, 2.612, 10.764], [0.982, 9.998, 10.746], [6.611, 6.219, 10.816], [7.946, 3.14, 11.722], [6.537, 5.579, 11.538]], "held_atoms": [0, 1, 2, 3, 4, 5, 6, 7, 8, 9, 10, 11, 12, 13, 14, 15, 16, 17, 18, 19, 20, 21, 22, 23, 24, 25, 26, 27, 28, 29, 30, 31, 32, 33, 34, 35], "kicked_atoms": [98], "direction_of_the_kick": [0, 0, 1], "moves_of_over_0.2_Å_by_the_end_of_the_trial_at_17.7_eV": {"O 69": [0.06, 0.19, 0.07], "O 73": [-0.03, -0.18, 0.15], "O 74": [0.19, -0.1, 0.01], "O 77": [-0.22, -0.03, 0.07], "O 79": [0.02, -0.16, -0.16], "Hf 81": [0.1, -0.08, -0.23], "Hf 83": [0.0, 0.01, 0.24], "O 84": [0.01, 0.16, 0.15], "O 86": [0.03, -0.08, 0.59], "O 95": [0.05, 0.17, 0.31], "Hf 98": [-0.98, -0.46, 4.98], "O 101": [-0.47, -0.37, 0.46], "O 104": [-0.21, 0.27, 0.32], "O 105": [-1.9, 1.66, 3.06], "O 107": [-0.11, 0.01, 0.23], "Cl 108": [1.03, 1.54, 4.39], "H 109": [-0.29, -0.13, 0.02]}}, "run_times": ["r²SCAN relaxation in VASP (110 atoms): 582 s on 32 vCPUs (Intel Xeon).", "single point in VASP (r²SCAN), 7 runs (107 to 110 atoms): 102 to 2,655 s each on 32 vCPUs (AMD EPYC, Intel Xeon).", "single points of a free atom or molecule in VASP, in several spin states (r²SCAN), 4 runs (1 to 3 atoms): 112 to 712 s each on 16 vCPUs (AMD EPYC, Intel Xeon).", "a leg of a r²SCAN trajectory in VASP, 22 runs (110 atoms): 704 to 12,939 s each on 32 vCPUs (AMD EPYC, Intel Xeon).", "single points in VASP (r²SCAN, r²SCAN+rVV10, PBEsol, RPBE), 2 runs (109 to 110 atoms): 213 to 1,444 s each on 32 vCPUs (AMD EPYC, Intel Xeon).", "single points of a free atom or molecule in VASP, in several spin states (r²SCAN, r²SCAN+rVV10, PBEsol, RPBE) (1 atoms): 642 s on 16 vCPUs (AMD EPYC).", "r²SCAN single point in VASP, with Bader's charges by critic2 (110 atoms): 132 s on 32 vCPUs (Intel Xeon).", "single points in VASP (r²SCAN, HSE06), 2 runs (109 to 110 atoms): 827 to 2,827 s each on 32 vCPUs (AMD EPYC).", "single points of a free atom or molecule in VASP, in several spin states (r²SCAN, HSE06) (1 atoms): 798 s on 16 vCPUs (Intel Xeon)."]}